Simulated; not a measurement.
{"formula": "YScO3", "space_group": "P6_3cm", "property": "point defect", "of": {"defect": "Sc vacancy"}, "method": {"name": "r²SCAN supercell at one k-point, searched from several starting structures in PBEsol, corrected for its size, and set against HSE06's band edges", "program": "VASP 6.6.1, with our DFT code for the band edges and the permittivity, and pydefect 0.10.1 for the correction"}, "notes": ["Charges from +3 to −3 were calculated, in a supercell of 90 atoms whose images lie 10.7 Å apart. There, at one mean-value k-point, away from Γ, VASP relaxed 50 defect structures with PBEsol, and then, with r²SCAN, the best at each charge that the defect held. A relaxation stops, often at its first step in the second functional, once it is predicted to gain under 4 meV more in the first or 8 meV in the second, and that gain is counted. One that runs out of steps may have up to 50 meV left. The size correction (after Kumagai and Oba) uses a static permittivity of 13.2 to 19.0 by axis.", "At a charge of −1 or above, the vacancy's holes can bond the anions around it in many ways. So further starting structures brought those anions together, or moved one towards the empty site. The most promising new structures, if any, were also relaxed in r²SCAN, and count where it finds them clearly lower. A still lower one isn't ruled out.", "Only the nearest neighbours are listed, so longer bonds may be left out.", "The remaining notes are on the crystal's structure and ground state.", "The gap in r²SCAN is typically 20 to 30% too narrow, by our tests."], "caution": "Some of these results are doubtful; see the notes after them.", "values": {"stable_charges": null, "transition_levels": null, "formation_energy_with_fermi_level_at_valence_band_top_eV": null, "formation_energy_with_fermi_level_in_mid_gap_eV": null}, "structure": {"cell": {"a": 6.168, "c": 12.178}, "sites": [["Y", "2a", 0, 0, 0], ["Y", "4b", "1/3", "2/3", 0.0382], ["Sc", "6c", 0.3337, 0, 0.2726], ["O", "2a", 0, 0, 0.2979], ["O", "4b", "1/3", "2/3", 0.2532], ["O", "6c", 0.3081, 0, 0.105], ["O", "6c", 0.3588, 0, 0.4392]], "relaxed_in": "r²SCAN", "starting_structure": "a calculated one from the Materials Project"}, "ground_state": {"method": "r²SCAN", "program": "our DFT code", "energy_above_hull_meV_per_atom": 24, "magnetic_order": "none"}, "notes_on_the_results": {"notes": ["The band edges are HSE06's, by our DFT code, 4.9 eV apart. Aligned by the mean electrostatic potential, HSE06's valence-band top lies 0.72 eV below r²SCAN's, and its conduction-band bottom 0.50 eV above r²SCAN's, whose gap is 3.66 eV with the supercell's settings. Unless it is said below, a deep level stays put while those edges move, so its depth changes by that edge's shift.", "The defect's levels aren't settled, since at a charge of −2 a run didn't finish or didn't settle.", "The study goes on without counting those runs of the defect, so none of the numbers below is settled. As the Fermi level rises through the gap, the defect's charge goes from +2 to +1, then −2, then −3. (+2/+1) lies 1.07 eV above the valence-band top and 3.80 eV below the conduction-band bottom. (+1/−2) isn't settled: it comes out 1.30 eV above the valence-band top and 3.58 eV below the conduction-band bottom, but would move towards the trapped hole's level by as much as that one is too deep, divided by its change of charge. The crossing (+1/−3) doesn't depend on that, and lies 1.51 eV above the valence-band top. (−2/−3) lies 2.15 eV above the valence-band top and 2.72 eV below the conduction-band bottom: its hole traps itself on a single O (one with 3 Y neighbours). That comes from the closed shell's own orbital, counted from the band edge, which avoids the self-interaction that spreads such a carrier. This level moves with that edge, so HSE06's shift is no part of its depth.", "At a charge of −3, its 5 nearest O (at first 2.03 to 2.08 Å away) move about 0.25 Å outwards. At a charge of +1, one O atom nearby moves 2.4 Å, into the empty site, and then has 2 O at 1.46 to 1.52 Å. At a charge of +2, with one unpaired electron and 68% of the atoms' spin on two O, one O atom nearby moves 2.4 Å, into the empty site, and then has 2 O at 1.34 to 1.43 Å. At a charge of −2 the defect has the trapped hole. 76% of its orbital is on one O. The O's 3 bonds to Y, of 2.16 Å, lengthen by between 0.14 and 0.17 Å.", "Formation energy, not settled: 2.47 eV with the Fermi level in mid-gap (2.66 eV at the valence-band top and −4.85 eV at the conduction-band bottom), under the conditions of growth that favour the defect most, with a chemical potential, counted from the element at 0 K, of −7.99 eV for Sc, in equilibrium with O₂ gas at 1000 K and 1 bar and solid Sc₂O₃ from the Materials Project. Under the conditions that favour it least, it costs 7.99 eV more. Where the energy is below zero, the defect would form until it had moved the Fermi level. These energies put the crystal 24 meV per atom above its competing phases of other formulas, which is within the functional's error, so it is taken as level with them, which narrows the chemical potentials' range or fixes them.", "At a charge of −2 the defect can capture an electron from the conduction-band bottom, which frees 2.72 eV. Its luminescence isn't settled, since its levels aren't, so these numbers are only for information. The atoms then move, by 2.2 amu^½ Å in mass-weighted distance, and give 1.18 eV to phonons, so the emission peaks at 1.54 eV. Of that relaxation, 0.33 eV is the correction for the cell's size, mostly for the ions' polarisation beyond it. The motion and its forces are only those within the cell. By the forces that set off that motion, the phonons' mean energy is 51 meV, and so the Huang–Rhys factor is 23. That makes the band 0.58 eV wide at half its height in the cold, and 0.67 eV at 300 K. The two states' parabolas cross 0.50 eV up, which is the classical barrier to capture without light. Any error in HSE06's gap passes into these energies.", "The remaining notes are on the crystal's structure and ground state.", "Another structure of this formula, one from the Materials Project in space group Pnma, lies 9 meV per atom below the crystal."], "on_the_method": {"known_error": "This sort of defect wasn't checked systematically, but donors' levels deeper than 0.1 eV were 0.4 eV from measured ones on average, and anion vacancies' 0.6 eV; formation energies were 0.5 eV off for Schottky and Frenkel pairs, nearly all in halides, and a like calculation of neutral oxygen vacancies was 0.8 eV off."}}, "run_times": {"this_property": ["Our DFT code, r²SCAN single point (30 atoms, 32 k-points): 16 s on 4 vCPUs (AMD EPYC).", "Our DFT code, HSE06 single point with band energies (30 atoms, 18 k-points, bands at 1 k-point): 80 s on 16 vCPUs (AMD EPYC).", "Our DFT code, r²SCAN single point with band energies (30 atoms, 75 k-points, bands at 4 k-points): 20 s on 4 vCPUs (AMD EPYC).", "Our DFT code, r²SCAN DFPT Γ-point phonons, permittivity and Born charges with their ground state (30 atoms, 32 k-points, further k-points of its own for the field's response): 98 s on 16 vCPUs (AMD EPYC).", "pydefect, finite-size charge corrections, 59 runs: 2 to 7 s each on 4 vCPUs (AMD EPYC), summing to 2.6 min.", "Its runs, timed or not, include those on the perfect crystal, and any on an element, but not those behind its hull of competing phases."]}}